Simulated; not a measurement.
{"formula": "CsGdO2", "space_group": "R-3m", "property": "Bader charges", "method": {"name": "r²SCAN, with Bader's analysis of the density", "program": "our DFT code", "known_error": "In our tests on over 100 crystals, our DFT code's and VASP's mean charges of an element differed by 0.01 e in the median, and by about 0.3 e at most, in perchlorates, where our DFT code's match a calculation with all the electrons."}, "notes": ["A Bader charge is not an oxidation state: in a salt it's usually smaller, and in an alloy it also counts how the atoms share the space.", "Our own script averages the atoms' charges, and gives any maximum of the density on a bond between two like atoms of a non-metal or metalloid to those atoms.", "The remaining notes are on the crystal's structure and ground state.", "The gap in r²SCAN is typically 20 to 30% too narrow, by our tests.", "r²SCAN can choose the wrong magnetic order, or give one to a crystal that really has none."], "values": {"mean_charges_e": {"Cs": 0.79, "Gd": 2.09, "O": -1.44}, "mean_basin_volumes_Å3": {"Cs": 29.2, "Gd": 15.3, "O": 16.0}}, "structure": {"cell": {"a": 3.588, "c": 20.594}, "sites": [["Cs", "3a", 0, 0, 0], ["Gd", "3b", 0, 0, 0.5], ["O", "6c", 0, 0, 0.2221]], "relaxed_in": "r²SCAN", "starting_structure": "a calculated one from the Alexandria database"}, "ground_state": {"method": "r²SCAN", "program": "our DFT code", "energy_above_hull_meV_per_atom": 0, "magnetic_order": "antiferromagnetic"}, "run_times": {"this_property": ["Our DFT code, r²SCAN single point with Bader charges (8 atoms, 392 k-points, spin-polarised): 17 s on 16 vCPUs (AMD EPYC)."]}}